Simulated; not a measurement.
{"formula": "Pb2MgCl6", "space_group": "P4_2/mnm", "property": "effective masses", "method": {"name": "r²SCAN+rVV10 without spin–orbit coupling or phonons, as the bare bands' conductivity masses, averaged over each edge's carriers at 300 K", "program": "The DFT code and BoltzTraP2 26.3.1", "known_error": "Without spin–orbit coupling, masses in compounds of Tl, Pb, Bi, Po or At can be far off, and in our tests on two lead chalcogenides were about four times the measured ones or more."}, "notes": ["A carrier's mass is the harmonic mean over directions.", "The distance to the next band is the least at one k-point, among the states within 0.1 eV of the edge.", "Spin–orbit coupling on its heavy atoms can change the masses markedly.", "Coordinates of k are in the reciprocal axes of the conventional cell.", "The remaining notes are on the crystal's structure and ground state.", "Without spin–orbit coupling, the gap in r²SCAN+rVV10 of a halide of Tl or Pb is typically about 10% too narrow.", "With spin–orbit coupling a gap in r²SCAN+rVV10 is usually too narrow, so it needn't be nearer the real one than the gap without."], "caution": "Some of these results are doubtful; see the notes after them.", "structure": {"cell": {"a": 6.446, "c": 12.471}, "sites": [["Pb", "4e", 0, 0, 0.3341], ["Mg", "2a", 0, 0, 0], ["Cl", "4f", 0.2777, 0.2777, 0], ["Cl", "8j", 0.3135, 0.3135, 0.3521]], "relaxed_in": "r²SCAN+rVV10", "starting_structure": "a calculated one from the Alexandria database"}, "values": {"electron_mass_mₑ": 1.1, "electron_masses_by_direction_mₑ": {"in the ab plane": 1.4, "along c": 0.74}, "electron_density_of_states_mass_mₑ": 3.4, "effective_density_of_conduction_states_at_300_K_per_cm3": 1.5e+20, "conduction_bottom_at": "near k = (0.27, 0.2, 0)", "distance_to_the_next_conduction_band_eV": 0.0, "hole_mass_mₑ": 1.8, "hole_masses_by_direction_mₑ": {"in the ab plane": 3.2, "along c": 0.97}, "hole_density_of_states_mass_mₑ": 4.4, "effective_density_of_valence_states_at_300_K_per_cm3": 2.3e+20, "valence_top_at": "near k = (0.2, 0, 0)", "distance_to_the_next_valence_band_eV": 0.1}, "ground_state": {"method": "r²SCAN+rVV10", "program": "dft", "energy_above_hull_meV_per_atom": 76, "magnetic_order": "none"}, "notes_on_the_results": {"notes": ["HSE06 puts the valence top at Γ, so the holes' masses may differ from these."]}, "run_times": {"this_property": ["r²SCAN+rVV10 single point with band energies, 6 runs (18 atoms, 16 k-points): from 11 s (bands at 18 k-points) to 1.8 min (bands at 320 k-points) on 16 vCPUs (Intel Xeon), summing to 4.0 min.", "r²SCAN+rVV10 single point with band energies (18 atoms, 16 k-points, bands at 2 k-points): 16 s on 4 vCPUs (Intel Xeon).", "BoltzTraP2, band interpolation and Boltzmann transport (18 atoms, 8 bands, 407 irreducible k-points): 7 s on 4 vCPUs (AMD EPYC).", "Together these used 66 vCPU-minutes."]}}